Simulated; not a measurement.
{"formula": "CoBO3", "space_group": "R-3c", "property": "point defect", "of": {"defect": "B vacancy"}, "method": {"name": "r²SCAN supercell at one k-point, searched from several starting structures in PBEsol, corrected for its size, and set against HSE06's band edges", "program": "VASP 6.6.1, with our DFT code for the band edges and the permittivity, our DFT code for the search for higher spins, and pydefect 0.10.1 for the correction"}, "notes": ["At a charge of −1 or above, the vacancy's holes can bond the anions around it in many ways. So further starting structures brought those anions together, or moved one towards the empty site. The most promising new structures, if any, were also relaxed in r²SCAN, and count where it finds them clearly lower. A still lower one isn't ruled out.", "The remaining notes are on the crystal's structure and ground state.", "The gap in r²SCAN is typically 20 to 30% too narrow, by our tests."], "caution": "Some of these results are doubtful; see the notes after them.", "structure": {"cell": {"a": 4.448, "c": 13.652}, "sites": [["Co", "6b", 0, 0, 0], ["B", "6a", 0, 0, 0.25], ["O", "18e", 0.3086, 0, 0.25]], "relaxed_in": "r²SCAN", "starting_structure": "a calculated one from the Open Quantum Materials Database"}, "values": {"host_band_gap_eV": 3.27, "stable_charges": null, "transition_levels": [{"charges": "+1/0", "above_valence_band_eV": null, "below_conduction_band_eV": null}, {"charges": "0/-1", "above_valence_band_eV": null, "below_conduction_band_eV": null}, {"charges": "-1/-2", "above_valence_band_eV": 2.86, "below_conduction_band_eV": 0.4}], "formation_energy_with_fermi_level_at_valence_band_top_eV": {"+1": null, "0": null, "-1": 5.16, "-2": 8.02}, "formation_energy_with_fermi_level_in_mid_gap_eV": null, "growth_for_these_energies": {"chemical_potentials_from_elements_at_0_K_eV": {"B": -5.18}, "in_equilibrium_with": ["the phases into which the crystal would decompose, in its place", "solid B₂O₃ from the Materials Project", "solid Co₂O₃ (structure by analogy)", "solid Co₃O₄ from the Materials Project"]}, "unpaired_electrons": {"+1": null, "0": 3, "-1": 2, "-2": 1}}, "ground_state": {"method": "r²SCAN", "program": "our DFT code", "energy_above_hull_meV_per_atom": 42, "magnetic_order": "none"}, "notes_on_the_results": {"notes": ["Charges from +3 to −3 were calculated, in a supercell of 110 atoms whose images lie 9.5 Å apart. There, at one mean-value k-point, away from Γ, VASP relaxed 36 defect structures with PBEsol, and then, with r²SCAN, the best at each charge that the defect held. A relaxation stops, often at its first step in the second functional, once it is predicted to gain under 4 meV more in the first or 8 meV in the second, and that gain is counted. One that runs out of steps may have up to 50 meV left. The size correction (after Kumagai and Oba) uses a static permittivity of 8.8.", "Aligned by the mean electrostatic potential, HSE06's valence-band top lies 1.38 eV below r²SCAN's, and its conduction-band bottom 0.75 eV above r²SCAN's, whose gap is 1.14 eV with the supercell's settings. Unless it is said below, a deep level stays put while those edges move, so its depth changes by that edge's shift.", "It isn't clear whether one of its orbitals shifts with a band edge from r²SCAN to HSE06, which leaves its donor level unsettled.", "At a charge of −2, with one unpaired electron and 73% of the atoms' spin on three O, its 3 nearest O (at first 1.37 Å away) move about 0.1 Å outwards. At a charge of −1, with two unpaired electrons and 59% of the atoms' spin on three O, its 3 nearest O (at first 1.37 Å away) move about 0.1 Å outwards. At a charge of 0, with three unpaired electrons and 54% of the atoms' spin on three O, its 3 nearest O (at first 1.37 Å away) move about 0.1 Å outwards. At a charge of +1, its 3 nearest O (at first 1.37 Å away) move about 0.1 Å outwards.", "By these energies the crystal can't form from O₂ at 1000 K and 1 bar (−1.10 eV for O), so, of the growths that its competing phases allow, the one that needs the least of that gas is taken, whether or not it is the best. These energies put the crystal 42 meV per atom above its competing phases of other formulas, so it is taken as level with them, which narrows the chemical potentials' range or fixes them.", "Where a closed shell's last filled and first empty orbitals lay close in energy and were at least partly localised, our DFT code relaxed it in r²SCAN both without spin and as a triplet. For the charge of +1, where they lay 0.04 eV apart, the triplet lies 0.30 eV higher than the closed shell once the spread carriers have moved with the band edges (1.07 eV lower before). So the spin at +1 is unsure in r²SCAN. For the charge of −3, where they lay 0.19 eV apart, the triplet puts an electron into the conduction band, and so isn't counted as a state of the defect; its total energy is 0.42 eV lower than the closed shell's. With the true, wider gap the defect might hold such a triplet, so the spin at −3 is unsure in r²SCAN. No state with opposed spins and no net moment was sought.", "For the charge of +1 and −3 the higher spin is passed over only for how its spread carriers are counted. With the true, wider gap the defect might hold them otherwise than in r²SCAN, and that spin might then be the lower. So the energy at a charge of +1 or −3 turns on that, and isn't settled. That leaves the list of stable charges and the level (+1/0) unsettled.", "The following capture's numbers are only for information, and aren't settled, since the energy of one of its two charges isn't. At a charge of −1 the defect can capture a hole from the valence-band top, which frees 2.32 eV. The atoms then move, by 0.6 amu^½ Å in mass-weighted distance, and give 0.14 eV to phonons, so the emission peaks at 2.19 eV. Of that relaxation, 0.06 eV is the correction for the cell's size, mostly for the ions' polarisation beyond it. The motion and its forces are only those within the cell. They relax too little within the cell for the phonons' energy to be told from noise, but by a classical estimate the band is 0.20 eV wide at half its height at 300 K. As it came, that energy is 68 meV, for a Huang–Rhys factor of 2.0, which is only for information. The two states' parabolas cross 8.8 eV up, which is the classical barrier to capture without light. Any error in HSE06's gap passes into these energies. With so little relaxation the barrier can't be told from noise either. In our tests in GaN, this method's emission peaks were 0.15 to 0.9 eV too low.", "This method gives each carrier all of its band edge's move from r²SCAN to HSE06, or none of it, though a carrier may really take a part. Carriers that several atoms near the defect share are given none, which may leave the calculated state too low at a charge of +3, +1 and 0. Carriers in a wide orbital are given all of it, which raises the calculated state by 5.5 eV at a charge of +3, and may be too much. So the energy at a charge of +3, +1 or 0 turns on that, and isn't settled. That leaves the list of stable charges, the formation energy in mid-gap and the levels (+1/0) and (0/−1) unsettled.", "The closed shell at a charge of −3 didn't come out stable, but may be, since in r²SCAN the size correction and the valence-band top's move to HSE06's come to over two thirds of its level's height.", "These numbers aren't settled, and are only for information. The charges that came out stable are +1, 0, −1 and −2. With the Fermi level at the valence-band top, the formation energy came out at 6.46 eV at a charge of +3, 2.40 eV at +1, 2.83 eV at 0 and 11.59 eV at −3. Counted from the valence-band top, the runs put the level (+1/0) at 0.43 eV and the level (0/−1) at 2.32 eV. In mid-gap the formation energy came out at 2.83 eV.", "The level (−1/−2) lies inside r²SCAN's own conduction band, and would leave the gap if it moved with that edge to HSE06's. Each charge's spin was chosen at a k-point that splits degenerate levels, and in PBEsol unless another came close there or a triplet was run as above, so a higher one may be the true one. The host's Co may turn high-spin beside a defect, which wasn't sought, so lower states may have been missed. HSE06 may make the gap of a non-magnetic compound of Co far too wide, as it does pyrite's by over 1 eV, so levels may lie nearer one edge or both than is given. The edges' error also passes into the formation energies of charged states, and of those with a shallow or localised carrier."], "on_the_method": {"known_error": "This sort of defect wasn't checked systematically, but donors' levels deeper than 0.1 eV were 0.4 eV from measured ones on average, and anion vacancies' 0.6 eV; formation energies were 0.5 eV off for Schottky and Frenkel pairs, nearly all in halides, and a like calculation of neutral oxygen vacancies was 0.8 eV off."}}, "run_times": {"this_property": ["Our DFT code, r²SCAN single point (10 atoms, 100 k-points): 5 s on 4 vCPUs (Intel Xeon).", "Our DFT code, HSE06 single point with band energies (10 atoms, 200 k-points, bands at 2 k-points): 50 s on 16 vCPUs (Intel Xeon).", "Our DFT code, r²SCAN single point with band energies (10 atoms, 245 k-points, bands at 4 k-points): 5 s on 4 vCPUs (Intel Xeon).", "Our DFT code, r²SCAN DFPT Γ-point phonons, permittivity and Born charges with their ground state (10 atoms, 320 k-points, further k-points of its own for the field's response): 26 s on 16 vCPUs (Intel Xeon).", "pydefect, finite-size charge corrections, 39 runs: 2 to 4 s each on 4 vCPUs, summing to 1.7 min.", "Our DFT code, r²SCAN relaxation of a supercell's atoms, to compare its spins, 4 runs (109 atoms, 1 k-point): from 88 s (2 steps) to 37 min (spin-polarised, 3 steps) on 4 vCPUs (Intel Xeon), summing to 70 min.", "Its runs, timed or not, include those on the perfect crystal, and any on an element, but not those behind its hull of competing phases."]}}